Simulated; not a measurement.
{"formula": "Mg30NiFeO32", "space_group": "P4/mmm", "property": "effective masses", "method": {"name": "r²SCAN+U without spin–orbit coupling or phonons, as the bare bands' conductivity masses, averaged over each edge's carriers at 300 K", "program": "The DFT code and BoltzTraP2 26.3.1"}, "notes": ["A carrier's mass is the harmonic mean over directions.", "The distance to the next band is the least at one k-point, among the states within 0.1 eV of the edge.", "A density-of-states mass is that of one band with both spins which would hold as many carriers.", "The moments are held in their order, which a real crystal may have lost at 300 K. Another order, even of nearly the same energy, can halve or double a heavy mass.", "Values are capped at 50 mₑ. A heavier mass is only rough, and the interpolation's noise can make it far too light.", "The calculated cell is nearly 32 copies of a smaller one. That folds the bands, so the next band can be the same one, brought from another wavevector.", "These masses can depend strongly on the U, and with the same U two codes differed by a quarter in one of our tests. Real carriers in such a crystal may hop as small polarons, which are left out.", "The remaining notes are on the crystal's structure and ground state.", "In our tests on oxides, the gap in r²SCAN with a U missed measured ones by 0.5 eV on average, and was about as often too wide as too narrow.", "r²SCAN+U can choose the wrong magnetic order, or give one to a crystal that really has none."], "caution": "Some of these results are doubtful; see the notes after them.", "structure": {"cell": {"a": 8.425, "c": 8.403}, "sites": [["Mg", "1a", 0, 0, 0], ["Mg", "1b", 0, 0, 0.5], ["Mg", "2e", 0, 0.5, 0.5], ["Mg", "2f", 0, 0.5, 0], ["Mg", "4j", 0.2505, 0.2505, 0], ["Mg", "4k", 0.2503, 0.2503, 0.5], ["Mg", "8s", 0.2499, 0, 0.2501], ["Mg", "8t", 0.2492, 0.5, 0.2495], ["Ni", "1c", 0.5, 0.5, 0], ["Fe", "1d", 0.5, 0.5, 0.5], ["O", "2g", 0, 0, 0.2496], ["O", "2h", 0.5, 0.5, 0.2509], ["O", "4i", 0, 0.5, 0.2487], ["O", "4l", 0.2501, 0, 0], ["O", "4m", 0.2492, 0, 0.5], ["O", "4n", 0.2493, 0.5, 0], ["O", "4o", 0.2434, 0.5, 0.5], ["O", "8r", 0.2505, 0.2505, 0.2498]], "relaxed_in": "r²SCAN+U (U = 2.4 eV on Ni and 2.5 eV on Fe)", "starting_structure": "a calculated one from the Materials Project"}, "values": {"electron_mass_mₑ": 32, "electron_masses_by_direction_mₑ": {"in the ab plane": "over 50", "along c": 13}, "electron_density_of_states_mass_mₑ": 7.0, "effective_density_of_conduction_states_at_300_K_per_cm3": 4.7e+20, "distance_to_the_next_conduction_band_of_its_spin_eV": 0.03, "distance_to_the_conduction_bottom_of_the_other_spin_eV": 0.68, "hole_mass_mₑ": "over 50", "hole_masses_by_direction_mₑ": {"in the ab plane": "over 50", "along c": "over 50"}, "hole_density_of_states_mass_mₑ": 13, "effective_density_of_valence_states_at_300_K_per_cm3": 1.2e+21, "distance_to_the_next_valence_band_of_its_spin_eV": 1.58, "distance_to_the_valence_top_of_the_other_spin_eV": 0.91}, "ground_state": {"method": "r²SCAN+U", "program": "dft", "energy_above_hull_meV_per_atom": 5, "magnetic_order": "ferrimagnetic", "kind_of_order_is_decided_in_this_method": false}, "notes_on_the_results": {"notes": ["Electrons: 140 mₑ in the ab plane and 12.6 along c, with a harmonic mean of 32.0. Their density-of-states mass, that of one band with both spins which would hold as many carriers as all their valleys do, is 7.03 mₑ. At the edge's own wavevector, the next band of its spin lies 0.09 eV higher. Among the states within 0.1 eV of the edge, that vertical distance falls to about 0.03 eV. The other spin's edge lies about 0.68 eV higher.", "Holes: 140 mₑ in the ab plane and 64000 along c, with a harmonic mean of 210. Their density-of-states mass, that of one band with both spins which would hold as many carriers as all their valleys do, is 13.1 mₑ. At the edge's own wavevector, the next band of its spin lies 1.71 eV lower. Among the states within 0.1 eV of the edge, that vertical distance falls to about 1.58 eV. The other spin's edge lies about 0.91 eV lower.", "The remaining notes are on the crystal's structure and ground state.", "The lowest calculated mixture of competing phases rests on the fitted energy of Ni, with which that metal's compounds are usually off by 0.1 eV for each of its atoms, and seldom by over 0.3. Alloys and other metal-rich compounds of Ni are left out in r²SCAN+U, and one of them might lower the mixture.", "The magnetic order is undecided, since the lowest states are too close to rank with confidence."], "on_the_method": {"known_error": "We have no test on magnets or on bands as narrow as its electrons' and holes', whose masses depend strongly on the functional and the U, and whose real carriers often hop as small polarons."}}, "run_times": {"this_property": ["r²SCAN+U single point with band energies, 6 runs (64 atoms, 96 k-points, spin-polarised): from 53 s (bands at 18 k-points) to 6.2 min (bands at 160 k-points) on 16 vCPUs (Intel Xeon), summing to 22 min.", "BoltzTraP2, band interpolation and Boltzmann transport (64 atoms, 3 bands, 26 irreducible k-points): 2 s on 4 vCPUs (AMD EPYC).", "Together these used 5.8 vCPU-hours."]}}